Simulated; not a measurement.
{"formula": "C18H34CoN4O14", "space_group": "P-1", "property": "magnetic ground state among collinear orders", "method": {"name": "r²SCAN+rVV10", "program": "dft", "known_error": "On insulators without a U in our tests, it told rightly whether a magnet has a net moment or is an antiferromagnet in 124 of 135, missed measured ordered moments by 0.4 μB on average, and gave an order to 9 of 22 that really have none. Its competing phases and elements may have used any of our builds. Put on one zero, their energies agreed within 0.13 meV per atom in nine of ten, but about one magnetic run in fifty ended in another state."}, "notes": ["The moments are spins alone, and a site's is that within a sphere whose radius is about 0.4 of its atom's shortest bond.", "A label such as O2 counts that element's sites, in the structure's order.", "Without a U, the gap in r²SCAN+rVV10 of a compound with moments on an open d shell can be several times too narrow."], "caution": "Some of these results are doubtful; see the notes after them.", "structure": {"cell": {"a": 7.285, "b": 9.028, "c": 10.28, "alpha": 92.8, "beta": 94.49, "gamma": 113.15}, "sites": [["N", "2i", 0.1807, 0.9609, 0.369], ["N", "2i", 0.2547, 0.1906, 0.5086], ["H", "2i", 0.0794, 0.6712, 0.9409], ["H", "2i", 0.11, 0.7572, 0.2439], ["H", "2i", 0.1365, 0.5043, 0.1159], ["H", "2i", 0.1423, 0.0199, 0.2945], ["H", "2i", 0.1861, 0.5995, 0.419], ["H", "2i", 0.1787, 0.5975, 0.687], ["H", "2i", 0.2313, 0.2511, 0.431], ["H", "2i", 0.3188, 0.9067, 0.0461], ["H", "2i", 0.3213, 0.2542, 0.5969], ["H", "2i", 0.3271, 0.0182, 0.6907], ["H", "2i", 0.3508, 0.7823, 0.7717], ["H", "2i", 0.3897, 0.0913, 0.0179], ["H", "2i", 0.3657, 0.6555, 0.9875], ["H", "2i", 0.3942, 0.4069, 0.7957], ["H", "2i", 0.4314, 0.6741, 0.6571], ["H", "2i", 0.4109, 0.5445, 0.2773], ["H", "2i", 0.4632, 0.7311, 0.128], ["Co", "1a", 0, 0, 0], ["C", "2i", 0.0831, 0.3762, 0.0846], ["C", "2i", 0.1205, 0.2857, 0.1973], ["C", "2i", 0.1609, 0.8063, 0.3444], ["C", "2i", 0.1725, 0.3511, 0.9607], ["C", "2i", 0.2014, 0.7226, 0.4413], ["C", "2i", 0.2406, 0.0399, 0.4907], ["C", "2i", 0.2639, 0.7991, 0.5703], ["C", "2i", 0.2826, 0.9558, 0.5934], ["C", "2i", 0.3085, 0.7094, 0.678], ["O", "2i", 0.0553, 0.1331, 0.1814], ["O", "2i", 0.1324, 0.2091, 0.9139], ["O", "2i", 0.2124, 0.3672, 0.3023], ["O", "2i", 0.2782, 0.4743, 0.9067], ["O", "2i", 0.2834, 1.0007, 0.0531], ["O", "2i", 0.4161, 0.7593, 0.0436], ["O", "2i", 0.4724, 0.3618, 0.7439]], "relaxed_in": "r²SCAN+rVV10", "starting_structure": "a measured one from the Crystallography Open Database"}, "values": {"magnetic_order": "ferromagnetic", "kind_of_order_is_decided_in_this_method": false, "net_moment_μB_per_formula_unit": 3.0, "magnetisation_T": 0.057, "site_moments_μB": {"Co": 2.58, "O2": 0.03}, "list_of_orders": [{"order": "spins opposed in all of the Co–Co pairs at 7.28 Å, all at 9.03 Å and none at 10.28 Å", "energy_meV_per_magnetic_atom": -0.1}, {"order": "spins opposed in all of the Co–Co pairs at 7.28 Å, all at 9.03 Å and all at 10.28 Å", "energy_meV_per_magnetic_atom": -0.1}, {"order": "spins opposed in all of the Co–Co pairs at 7.28 Å, none at 9.03 Å and all at 10.28 Å", "energy_meV_per_magnetic_atom": -0.1}, {"order": "spins opposed in all of the Co–Co pairs at 7.28 Å, none at 9.03 Å and none at 10.28 Å", "energy_meV_per_magnetic_atom": -0.1}, {"order": "parallel spins", "energy_meV_per_magnetic_atom": 0}]}, "ground_state": {"method": "r²SCAN+rVV10", "program": "dft", "energy_above_hull_meV_per_atom": 94}, "notes_on_the_results": {"notes": ["By their coarse meshes of k-points, the list's energies can be several meV off.", "Its volume ends 6% smaller than in the measured structure from which it began. The calculation leaves out thermal and zero-point expansion.", "The magnetic order is undecided, since the lowest states are too close to rank with confidence. One of them has opposed spins and no net moment, and the values are for another. The spins lie 7.3 Å or more apart and hardly couple, so they would be paramagnetic at all but the lowest temperatures.", "No state is clearly lower than this one, of those found from nine collinear starts. The list's distances and energies, per Co, are from rougher runs with fewer k-points, on the structure relaxed from parallel spins. With the full k-points, and relaxed only where that promised a gain, the best other state lies 0.1 meV per Co lower. That is so slight that parallel spins are shown by convention. The list leaves out further states, from 0.0 up.", "Other spin states of Co were relaxed from the one that is given, of a net 3 μB per Co, with any net moment held. They kept its symmetry, so another distortion could lower them. The state of 1 μB lies 502 meV per Co higher."]}}